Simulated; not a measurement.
{"formula": "BaGaBi3", "space_group": "Pmn2_1", "property": "relaxed structure and formation energy", "method": {"name": "r²SCAN+rVV10", "program": "dft"}, "notes": ["The hull is built from a list of measured and predicted phases of these elements, in the same method. Most of those were relaxed by a learned potential and then loosely by DFT, which in a few left the potential's cell as it was.", "Without spin–orbit coupling, which lowers free atoms of Tl, Pb, Bi and Po, the cohesive energy is too high.", "The states at the Fermi level are averaged over about 0.1 eV.", "A label such as Bi1 counts that element's sites, in the structure's order.", "The formation energy is relative to bcc Ba, α-Ga and rhombohedral Bi.", "Our list of phases has no other structure of this formula, so none was compared."], "structure": {"cell": {"a": 6.943, "b": 7.071, "c": 6.796}, "sites": [["Ba", "2a", 0, 0.2178, 0], ["Ga", "2a", 0, 0.6074, 0.3289], ["Bi", "2a", 0, 0.8873, 0.6178], ["Bi", "4b", 0.2489, 0.3043, 0.4875]], "relaxed_in": "r²SCAN+rVV10", "before_relaxation": {"source": "a calculated one from the Alexandria database", "space_group": "Pmn2_1", "cell": {"a": 6.967, "b": 7.138, "c": 7.043}, "sites": [["Ba", "2a", 0, 0.225, 0], ["Ga", "2a", 0, 0.6138, 0.3293], ["Bi", "2a", 0, 0.8924, 0.6263], ["Bi", "4b", 0.2486, 0.3023, 0.4824]]}}, "values": {"formation_energy_eV_per_atom": -0.369, "energy_above_hull_meV_per_atom": 144, "cohesive_energy_eV_per_atom": 2.95, "band_gap_eV": 0.0, "states_at_fermi_level_per_eV_per_atom": 0.51, "unenhanced_sommerfeld_coefficient_mJ_per_K2_per_mol_of_atoms": 1.21, "density_g_per_cm3": 8.3, "volume_Å3_per_atom": 33.37, "magnetic_order": "none", "formation_energy_with_spin_orbit_eV_per_atom": -0.379, "band_gap_with_spin_orbit_eV": 0.0, "states_at_fermi_level_with_spin_orbit_per_eV_per_atom": 0.54, "dimensions_of_bonding": 3, "is_polar": true, "nearest_neighbours_Å": {"Ga–Bi": 2.79, "Ba–Bi": 3.49}, "neighbours": {"Ba": "11 Bi at 3.49 to 4.08 Å and 3 Ga (1 at 3.55 and 2 at 3.86 Å) [1 more Bi at 4.81 Å]", "Ga": "5 Bi (1 at 2.79, 2 at 2.96 and 2 at 2.97 Å) and 3 Ba (1 at 3.55 and 2 at 3.86 Å)", "Bi1": "1 Ga at 2.79 Å, 4 Bi (2 at 3.34 and 2 at 3.53 Å) and 3 Ba (1 at 3.49 and 2 at 3.64 Å)", "Bi2": "2 Ga at 2.96 and 2.97 Å (118° apart), 4 Bi at 3.34 to 3.53 Å and 4 Ba at 3.79 to 4.08 Å"}, "lowest_mixture_of_other_formulas": [{"formula": "BaGa2Bi2", "space_group": "Pnma", "share_of_atoms": 0.5, "formation_energy_eV_per_atom": -0.536, "structure_is_by_analogy": true}, {"formula": "BaBi2", "space_group": "P2_1/m", "share_of_atoms": 0.3, "formation_energy_eV_per_atom": -0.817, "structure_is_by_analogy": true}, {"formula": "Bi", "share_of_atoms": 0.2}], "energy_above_that_mixture_meV_per_atom": 144}, "notes_on_the_results": {"notes": ["DFT reaches this structure both by itself and after a learned potential has taken the relaxation's first steps. No distortion of lower symmetry was looked for, except any that an order of spins or orbitals brings, so the crystal may be unstable against one.", "The values with spin–orbit coupling rest on a further run, with no atom moved. All the others leave it out. The coupling's change in the states at the Fermi level is only rough, above all near a band's edge, since its tetrahedra aren't corrected for the bands' curvature.", "No moments survive from a start with parallel spins."], "on_the_method": {"known_error": "On compounds with a large volume per atom in our tests, it missed measured formation enthalpies by 0.06 eV per atom and volumes by 1.7% on average. Its competing phases and elements may have used any of our builds. Put on one zero, their energies agreed within 0.13 meV per atom in nine of ten, but about one magnetic run in fifty ended in another state."}}, "run_times": {"relaxation_and_ground_state": ["The learned potential PET-MAD, first guess at the structure, which DFT may not use (10 atoms): 10 s on 4 vCPUs (AMD EPYC).", "r²SCAN+rVV10 single point, 3 runs (10 atoms): from 18 s (96 k-points, light settings) to 31 s (36 k-points, spin-polarised) on 4 vCPUs (AMD EPYC), summing to 73 s.", "r²SCAN+rVV10 single point, 2 runs (10 atoms): 12 s (250 k-points) and 12 s (96 k-points, spin-polarised, light settings) on 16 vCPUs (AMD EPYC).", "r²SCAN+rVV10 relaxation, 2 runs (10 atoms): 13 s (54 k-points, 5 steps) and 16 s (108 k-points, 6 steps) on 16 vCPUs (AMD EPYC).", "r²SCAN+rVV10 single point with band energies (10 atoms, 128 k-points, bands at 143 k-points): 26 s on 16 vCPUs (AMD EPYC).", "r²SCAN+rVV10 single point with density of states (10 atoms, 54 k-points, 432-point k-mesh for the density of states): 16 s on 16 vCPUs (AMD EPYC).", "r²SCAN+rVV10+SOC single point with density of states (10 atoms, 54 k-points, 432-point k-mesh for the density of states): 46 s on 16 vCPUs (AMD EPYC).", "Together these used 43 vCPU-minutes."]}}